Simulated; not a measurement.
{"formula": "La14Co3Pt6", "space_group": "P3m1", "property": "orbital make-up of the electronic states", "method": {"name": "r²SCAN, with Löwdin's projections of the states", "program": "our DFT code", "known_error": "In our tests on 61 crystals, our DFT code and VASP agreed within 0.05 eV on a centre and 1 point on a share nine times in ten, but another choice of orbitals often changes a share by 10 to 60% of itself, and typically moves a centre by 0.1 eV, or by 0.3 for an early metal's d and 0.7 for a metal's p."}, "notes": ["Our DFT code projects the states on free atoms' orbitals, made orthogonal by Löwdin's method, and our own script averages over energy, so counts and shares are approximate.", "A shell's centre is the mean energy of the middle 80% of its filled states, over all its element's atoms, and its marks are the means around their 10% and 90% points. Its count includes its share of the bonds, so a formally empty shell has one too.", "Energies are from the Fermi level, and states are counted down to −12 eV, or −17 for La 5d. A shell may have gaps between its marks, so its centre is a mean and needn't be a level. Weight in a distant band can pull a mark far out, and the centre too.", "Densities of states are of both spins, and are converged to about 5%, except beside narrow peaks and in dips. Those at the Fermi level are averaged over about 0.1 eV, so beside a steep edge they take in its tail.", "The rest of the states lies in shells that aren't named, such as most elements' outer s, or in no orbital, as between the atoms. Most metals' empty p shells aren't projected on, so their neighbours' counts and shares take in part of that weight.", "The d shell of La is wide enough to take in part of the neighbours' states, so its weight in the filled states and at the Fermi level can be too high.", "The f shell of La is empty in the free atom, so its count is mixed in from other states, and its weight in the filled states and at the Fermi level depends much on the projection.", "These states are calculated without spin–orbit coupling, which would split Pt 5d.", "The remaining notes are on the crystal's structure and ground state.", "r²SCAN puts the magnetic metals Cr, Fe and Co too low in energy beside many of their compounds, so one that has been made can seem unstable, most of all where that element is among its competing phases."], "structure": {"cell": {"a": 10.195, "c": 7.096}, "sites": [["La", "1a", 0, 0, 0], ["La", "1b", "1/3", "2/3", 0.4906], ["La", "3d", 0.124, 0.876, 0.4397], ["La", "3d", 0.2088, 0.7912, 0.9326], ["La", "3d", 0.5363, 0.4637, 0.2579], ["La", "3d", 0.7963, 0.2037, 0.7728], ["Co", "1a", 0, 0, 0.664], ["Co", "1b", "1/3", "2/3", 0.1581], ["Co", "1c", "2/3", "1/3", 0.0367], ["Pt", "3d", 0.4803, 0.5197, 0.6754], ["Pt", "3d", 0.8526, 0.1474, 0.1811]], "relaxed_in": "r²SCAN", "starting_structure": "a calculated one from the Alexandria database"}, "values": {"filled_shells": {"La 5d": {"electrons_per_atom": 2.2, "centre_eV": -1.9, "lower_mark_eV": -4.0, "upper_mark_eV": -0.2}, "La 4f": {"electrons_per_atom": 0.2, "centre_eV": -1.86, "lower_mark_eV": -3.7, "upper_mark_eV": -0.2}, "Co 3d": {"electrons_per_atom": 8.0, "centre_eV": -1.51, "lower_mark_eV": -2.1, "upper_mark_eV": -1.0}, "Pt 5d": {"electrons_per_atom": 8.9, "centre_eV": -3.57, "lower_mark_eV": -4.0, "upper_mark_eV": -3.1}}, "states_at_the_fermi_level_per_eV_per_atom": 0.93, "mean_states_per_eV_per_atom_in_ranges_from_the_fermi_level": {"−1.5 to 0 eV": 1.0, "−0.3 to 0 eV": 1.05, "0 to 0.3 eV": 0.93, "0 to 1.5 eV": 1.0}, "shares_at_the_fermi_level_percent": {"La 5d": 68, "La 4f": 7, "Co 3d": 7, "Pt 5d": 3, "the rest": 16}, "states_at_the_fermi_level_per_eV_per_atom_of_its_element": {"La 5d": 1.04, "La 4f": 0.1, "Co 3d": 0.47, "Pt 5d": 0.11}}, "ground_state": {"method": "r²SCAN", "program": "our DFT code", "energy_above_hull_meV_per_atom": 56, "magnetic_order": "none"}, "notes_on_the_results": {"notes": ["Within 1.5 eV of the Fermi level the density of states, per eV and atom and averaged over about 0.1 eV, is highest (1.81) at −1.30 eV. It stays above half of that from −2.08 to −1.02 eV, which reaches beyond those 1.5 eV. Within 1.5 eV of the Fermi level it is lowest (0.49) at −0.85 eV."]}, "run_times": {"this_property": ["Our DFT code, r²SCAN single point with density of states (23 atoms, 80 k-points, 640-point k-mesh for the density of states): 4.7 min on 16 vCPUs (Intel Xeon)."]}}